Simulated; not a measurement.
{"formula": "Ni5O8", "space_group": "C2/m", "property": "phonon spectrum", "method": {"name": "harmonic phonons by finite displacements in r²SCAN+U", "program": "The DFT code for the forces and phonopy 4.13 for the interpolation, with our own scripts for the force constants and sums", "known_error": "In our tests of r²SCAN on magnetic insulators, mostly with a U, the highest optical frequency at Γ, without any longitudinal shift, was typically 1% from the measured one and at worst 35% (17 crystals), and the entropy, which lacks the spins' part, up to 22% too low (4)."}, "notes": ["The force constants are from frozen waves at 9 distinct wavevectors, on a superlattice that is at least 10 Å across.", "The LO–TO splitting is from Born charges and ε∞ found by perturbation theory with PBEsol+U, on the crystal as relaxed in PBEsol+U, with a U of 6.2 eV on Ni, so the longitudinal modes and the highest frequency are less sure than the rest.", "The optical frequencies at Γ are without the shift of the longitudinal modes.", "The sums over the modes are given whether or not the crystal survives to each temperature, and leave out anharmonicity, thermal expansion and the spins' part.", "An instability between the calculated wavevectors could be missed, as could a weak one to a uniform strain.", "The Debye temperature is that of a Debye spectrum with the same mean frequency, and can lie far from the usual one, which rests on the sound waves.", "The dispersion's lines are in the reciprocal axes of the conventional cell, and run from Γ up to the wave that doubles the primitive cell. A point with * is interpolated, which is least sure for the lowest branches, and can make a real mode imaginary. At ζ = 0 the longitudinal modes have their shift for that direction.", "Wavevectors q are in the reciprocal axes of the conventional cell.", "The remaining notes are on the crystal's structure and ground state.", "In our tests on oxides of divalent Mn or Ni, the gap in r²SCAN with a U was mostly too narrow, by up to 1.8 eV.", "r²SCAN+U can choose the wrong magnetic order, or give one to a crystal that really has none."], "structure": {"cell": {"a": 9.289, "b": 5.593, "c": 4.775, "beta": 97.27}, "sites": [["Ni", "2a", 0, 0, 0], ["Ni", "4h", 0, 0.252, 0.5], ["Ni", "4i", 0.2908, 0, 0.9365], ["O", "4i", 0.1033, 0, 0.3541], ["O", "4i", 0.3897, 0, 0.6068], ["O", "8j", 0.1165, 0.2285, 0.8512]], "relaxed_in": "r²SCAN+U (U = 2.4 eV on Ni)", "starting_structure": "a guess, made by putting other elements into another crystal's structure, and relaxing or resizing it with learned potentials"}, "values": {"has_imaginary_modes": false, "highest_frequency_cm-1": 707, "optical_frequencies_at_gamma_cm-1": [188, 208, 213, 215, 235, 242, 286, 294, 322, 331, 334, 369, 386, 425, 427, 433, 470, 479, 483, 521, 532, 533, 534, 573, 577, 580, 582, 601, 612, 618, 628, 642, 654, 657, 688, 693], "highest_longitudinal_frequency_at_gamma_cm-1": 703, "frequencies_at_zone_boundary_cm-1": {"q = (1, 0, 0)": [57, 101, 155, 179, 183, 190, 214, 234, 249, 257, 269, 322, 332, 332, 372, 410, 415, 424, 433, 473, 484, 496, 521, 521, 531, 532, 573, 576, 580, 581, 590, 601, 618, 636, 643, 646, 678, 692, 707], "q = (1, 0, 1/2)": [112, 139, 167, 174, 185, 188, 217, 225, 247, 251, 279, 293, 297, 358, 373, 376, 387, 429, 452, 470, 480, 510, 516, 519, 548, 554, 558, 561, 582, 583, 588, 605, 622, 642, 646, 654, 677, 696, 696], "q = (1/2, 1/2, 0)": [123, 136, 140, 150, 174, 208, 222, 236, 239, 272, 290, 302, 313, 327, 386, 390, 406, 414, 445, 447, 487, 510, 512, 538, 546, 558, 563, 566, 578, 592, 602, 611, 637, 640, 656, 659, 664, 665, 689], "q = (0, 0, 1/2)": [130, 138, 141, 164, 181, 189, 212, 238, 269, 276, 278, 287, 301, 349, 356, 369, 390, 432, 465, 487, 494, 499, 505, 517, 528, 544, 560, 561, 593, 601, 606, 606, 621, 633, 646, 656, 675, 690, 701], "q = (1/2, 1/2, 1/2)": [137, 160, 163, 177, 180, 222, 225, 229, 236, 254, 275, 293, 322, 333, 355, 356, 396, 413, 457, 466, 491, 510, 518, 540, 551, 552, 555, 582, 590, 590, 594, 618, 624, 632, 646, 647, 667, 686, 688]}, "dispersion_cm-1": {"(ζ, 0, 0)": {"ζ = 0": [0, 0, 0, 188, 208, 215, 215, 235, 251, 286, 309, 322, 331, 334, 369, 386, 425, 427, 434, 470, 483, 487, 521, 532, 533, 534, 573, 577, 581, 586, 601, 612, 618, 628, 654, 655, 658, 688, 698], "ζ = 1/2*": [42, 56, 117, 178, 191, 196, 220, 241, 245, 281, 286, 323, 329, 335, 371, 395, 423, 425, 434, 470, 484, 492, 521, 527, 531, 533, 573, 578, 581, 583, 600, 601, 617, 633, 645, 650, 670, 690, 702], "ζ = 1": [57, 101, 155, 179, 183, 190, 214, 234, 249, 257, 269, 322, 332, 332, 372, 410, 415, 424, 433, 473, 484, 496, 521, 521, 531, 532, 573, 576, 580, 581, 590, 601, 618, 636, 643, 646, 678, 692, 707]}, "(0, ζ, 0)": {"ζ = 0": [0, 0, 0, 188, 208, 213, 218, 235, 242, 286, 294, 324, 331, 334, 369, 386, 425, 427, 433, 470, 479, 483, 521, 533, 533, 534, 577, 579, 581, 582, 601, 613, 618, 642, 654, 657, 676, 688, 693], "ζ = 1/2*": [110, 131, 139, 171, 179, 189, 225, 229, 263, 265, 290, 292, 321, 324, 387, 390, 406, 414, 445, 447, 487, 510, 512, 536, 546, 557, 564, 565, 578, 594, 602, 607, 634, 651, 652, 655, 665, 670, 686], "ζ = 1": [57, 101, 155, 179, 183, 190, 214, 234, 249, 257, 269, 322, 332, 332, 372, 410, 415, 424, 433, 473, 484, 496, 521, 521, 531, 532, 573, 576, 580, 581, 590, 601, 618, 636, 643, 646, 678, 692, 707]}, "(0, 0, ζ)": {"ζ = 0": [0, 0, 0, 188, 208, 215, 215, 235, 243, 286, 296, 322, 331, 334, 369, 386, 425, 427, 435, 470, 480, 483, 521, 532, 533, 533, 573, 577, 581, 601, 610, 612, 618, 628, 642, 654, 680, 688, 699], "ζ = 1/4": [60, 78, 127, 185, 193, 199, 224, 235, 247, 269, 283, 293, 344, 346, 356, 379, 412, 429, 447, 479, 482, 492, 518, 519, 536, 546, 558, 570, 587, 600, 606, 610, 624, 629, 643, 655, 680, 689, 700], "ζ = 1/2": [130, 138, 141, 164, 181, 189, 212, 238, 269, 276, 278, 287, 301, 349, 356, 369, 390, 432, 465, 487, 494, 499, 505, 517, 528, 544, 560, 561, 593, 601, 606, 606, 621, 633, 646, 656, 675, 690, 701]}}, "density_of_states": {"bin_width_cm-1": 40, "percent_of_modes": [0, 1, 2, 4, 7, 7, 6, 5, 5, 6, 5, 4, 8, 9, 10, 9, 8, 5]}, "mean_frequency_cm-1": 433, "mean_frequency_by_element_cm-1": {"Ni": 313, "O": 507}, "debye_temperature_of_the_mean_frequency_K": 830, "widest_gap_cm-1": 0, "zero_point_energy_meV_per_atom": 80.5, "vibrational_free_energy_meV_per_atom": {"50 K": 80, "100 K": 80, "200 K": 74, "298 K": 63, "600 K": -4, "1000 K": -148}, "vibrational_entropy_J_per_K_mol_atoms": {"50 K": 0.4, "100 K": 2.3, "200 K": 8.0, "298 K": 14.0, "600 K": 28.2, "1000 K": 40.1}, "isochoric_heat_capacity_J_per_K_mol_atoms": {"50 K": 1.2, "100 K": 4.8, "200 K": 12.4, "298 K": 17.3, "600 K": 22.5, "1000 K": 24.0}, "isochoric_specific_heat_at_298_K_J_per_g_K": 0.533, "mean_on_site_force_constant_N_per_m": {"Ni": 430, "O": 262}, "rms_displacement_along_one_axis_at_298_K_Å": {"Ni": 0.058, "O": 0.068}, "rms_displacement_along_one_axis_at_0_K_Å": {"Ni": 0.035, "O": 0.05}, "rms_displacement_by_axis_at_298_K_Å": {"Ni": {"a": 0.062, "b": 0.053, "c": 0.06}, "O": {"a": 0.071, "b": 0.064, "c": 0.068}}}, "ground_state": {"method": "r²SCAN+U", "program": "dft", "energy_above_hull_meV_per_atom": 83, "magnetic_order": "antiferromagnetic"}, "notes_on_the_results": {"notes": ["The zone's boundary is listed only where a wave doubles the cell. The softest mode there has 70% of its kinetic energy on Ni and 30% on O, and moves the atoms mostly along c. O moves furthest.", "The spectrum has no gap wider than 6 cm⁻¹.", "The forces are those of its calculated antiferromagnetic order at 0 K."]}, "run_times": {"this_property": ["r²SCAN+U single point, 150 runs (spin-polarised): from 12 s (13 atoms, 256 k-points) to 3.6 min (52 atoms, 64 k-points) on 16 vCPUs, summing to 2.3 h.", "PBEsol+U single point (13 atoms, 80 k-points, spin-polarised): 13 s on 4 vCPUs (AMD EPYC).", "PBEsol+U single point (13 atoms, 336 k-points, spin-polarised): 16 s on 16 vCPUs (AMD EPYC).", "PBEsol+U relaxation (13 atoms, 80 k-points, spin-polarised, 7 steps): 14 s on 16 vCPUs (AMD EPYC).", "PBEsol+U single point with band energies, 3 runs (13 atoms, 336 k-points, spin-polarised): from 17 s (bands at 51 k-points) to 23 s (bands at 144 k-points) on 16 vCPUs (AMD EPYC), summing to 58 s.", "PBEsol+U DFPT permittivity and Born charges with their ground state (13 atoms, 216 k-points, 1,024-point k-mesh for the field's response in a reduced basis, spin-polarised): 9.3 min on 16 vCPUs (AMD EPYC).", "phonopy, phonon spectrum and thermal properties from given force constants (13 atoms): 5 s on 4 vCPUs (AMD EPYC).", "phonopy, phonon density of states from given force constants (13 atoms): 3 s on 4 vCPUs (AMD EPYC).", "phonopy, phonon dispersion from given force constants (13 atoms): 2 s on 4 vCPUs (AMD EPYC).", "Together these used 40 vCPU-hours."]}}